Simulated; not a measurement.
{"formula": "Sb2(SO4)3", "space_group": "P2_1/c", "property": "Bader charges", "method": {"name": "r²SCAN, with Bader's analysis of the density", "program": "our DFT code", "known_error": "In our tests on over 100 crystals, our DFT code's and VASP's mean charges of an element differed by 0.01 e in the median, and by about 0.3 e at most, in perchlorates, where our DFT code's match a calculation with all the electrons."}, "notes": ["Sites are numbered by element in the order of the structure's list, and are given only where an element's atoms differ by 0.05 e or more.", "A Bader charge is not an oxidation state: in a salt it's usually smaller, and in an alloy it also counts how the atoms share the space.", "Our own script averages the atoms' charges, and gives any maximum of the density on a bond between two like atoms of a non-metal or metalloid to those atoms.", "The values leave out spin–orbit coupling.", "The remaining notes are on the crystal's structure and ground state.", "The gap in r²SCAN is typically 20 to 30% too narrow, by our tests.", "With spin–orbit coupling a gap in r²SCAN is usually too narrow, so it needn't be nearer the real one than the gap without."], "caution": "The crystal's structure or ground state is in some doubt; see the notes after the results.", "structure": {"cell": {"a": 13.169, "b": 4.822, "c": 17.804, "beta": 126.43}, "sites": [["Sb", "4e", 0.1223, 0.1969, 0.4429], ["Sb", "4e", 0.3487, 0.0552, 0.7793], ["S", "4e", 0.1625, 0.6297, 0.6091], ["S", "4e", 0.1779, 0.6759, 0.3306], ["S", "4e", 0.4419, 0.0574, 0.6123], ["O", "4e", 0.0524, 0.5058, 0.5981], ["O", "4e", 0.0948, 0.5537, 0.2387], ["O", "4e", 0.1551, 0.5606, 0.3989], ["O", "4e", 0.1361, 0.5912, 0.0705], ["O", "4e", 0.1702, 0.5248, 0.8338], ["O", "4e", 0.2072, 0.057, 0.0666], ["O", "4e", 0.2712, 0.641, 0.7112], ["O", "4e", 0.3128, 0.5882, 0.3714], ["O", "4e", 0.3184, 0.0663, 0.5193], ["O", "4e", 0.4339, 0.5474, 0.1851], ["O", "4e", 0.4701, 0.1115, 0.3938], ["O", "4e", 0.4849, 0.1422, 0.1313]], "relaxed_in": "r²SCAN", "starting_structure": "a calculated one from the Open Quantum Materials Database"}, "values": {"mean_charges_e": {"Sb": 2.19, "S": 4.07, "O": -1.38}, "charges_of_unlike_sites_e": {"Sb1": 2.22, "Sb2": 2.16, "O1": -1.39, "O2": -1.4, "O3": -1.38, "O4": -1.42, "O5": -1.38, "O6": -1.38, "O7": -1.39, "O8": -1.34, "O9": -1.39, "O10": -1.41, "O11": -1.37, "O12": -1.36}, "mean_basin_volumes_Å3": {"Sb": 17.1, "S": 3.5, "O": 15.1}}, "ground_state": {"method": "r²SCAN", "program": "our DFT code", "energy_above_hull_meV_per_atom": 0, "magnetic_order": "none"}, "notes_on_the_results": {"notes": ["The remaining notes are on the crystal's structure and ground state.", "The ground state's band edges weren't searched for again with spin–orbit coupling, so its gap with that may be too wide."]}, "run_times": {"this_property": ["Our DFT code, r²SCAN single point with Bader charges (68 atoms, 48 k-points): 66 s on 16 vCPUs (AMD EPYC)."]}}